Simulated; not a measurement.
{"formula": "InAlP2", "space_group": "P-4m2", "property": "a dopant's or impurity's charge states, levels and formation energy", "of": {"defect": "B on P's site"}, "series": ["Guests on P's site in InAlP2 (P-4m2)", "B on P's site in different crystals"], "results": {"r²SCAN": {"method": {"name": "r²SCAN supercell at one k-point, searched from several starting structures in PBEsol, corrected for its size, and set against HSE06's band edges, with the energies of the states that are stable or nearly so from a larger supercell of 96 atoms", "program": "VASP 6.6.1 for the supercells and the alignment of the band edges, and our DFT code for the host's permittivities, gap in HSE06 and competing phases, with our own scripts for the search, the relaxations and the size correction", "known_error": "As it's run here, against 16 measured levels of s and p elements on a site (12 in Si or Ge), this method was 0.09 eV off on average, or 7% of the gap (34% at worst), where guessing mid-gap is 31% off. That passed our mark. It gave no value for 2 more. The tests of the method as it's run here weren't blind: the calculation, and our rules for which values count, were refined after results on those cases had been seen, though nothing was fitted to them. Formation energies were checked only for 8 interstitial 3d metals in Si, and were 0.43 eV (16%) from measured ones on average, and mostly too low.", "formation_energies": "They are VASP's, all lowered by 0.03 eV, which is our DFT code's difference from it on single points at a charge of −2, each with its own elements. That is because VASP's PAW files here are lighter."}, "values": {"host_band_gap_in_HSE06_eV": 2.27, "stable_charges": [0, -1, -2], "transition_levels": [{"charges": "0/-1", "above_valence_band_eV": 0.51, "below_conduction_band_eV": 1.75}, {"charges": "-1/-2", "above_valence_band_eV": 1.11, "below_conduction_band_eV": 1.16}], "formation_energy_with_fermi_level_at_valence_band_top_eV": {"+4": 3.67, "+3": 4.13, "+2": 4.08, "+1": 3.53, "0": 3.41, "-1": 3.92, "-2": 5.03}, "formation_energy_with_fermi_level_in_mid_gap_eV": 2.77, "growth_for_these_energies": {"favours_the_defect": "most", "chemical_potentials_from_elements_at_0_K_eV": {"B": -0.25, "P": -0.76}, "in_equilibrium_with": ["the phases into which the crystal would decompose, in its place", "elemental In", "solid B₆P from the Materials Project", "solid InP from the Materials Project"]}, "unpaired_electrons": {"0": null, "-1": 1, "-2": 0}}, "bader_charges": {"method": "Bader's partition of r²SCAN's density in our DFT code, on VASP's structures and spins, in units of e. They are usually much smaller than formal charges.", "by_the_cell's_charge": {"0": {"guest": -1.61, "atom_that_it_replaces": -1.59, "nearest_neighbours": [{"element": "In", "count": 2, "mean_charge": 0.86, "in_the_perfect_crystal": 0.97}, {"element": "Al", "count": 2, "mean_charge": 2.16, "in_the_perfect_crystal": 2.2}]}, "−1": {"guest": -1.77, "atom_that_it_replaces": -1.59, "nearest_neighbours": [{"element": "In", "count": 2, "mean_charge": 0.85, "in_the_perfect_crystal": 0.97}, {"element": "Al", "count": 2, "mean_charge": 2.14, "in_the_perfect_crystal": 2.2}]}, "−2": {"guest": -1.89, "atom_that_it_replaces": -1.59, "nearest_neighbours": [{"element": "In", "count": 2, "mean_charge": 0.8, "in_the_perfect_crystal": 0.97}, {"element": "Al", "count": 2, "mean_charge": 2.12, "in_the_perfect_crystal": 2.2}]}}}, "second_code": {"method": "Our DFT code repeated the stable states in r²SCAN as single points on VASP's structures and spins, with its own PAW files and its own energies of the elements. It then searched each for a lower electronic state, with the spin free and the atoms held. The structures, the band edges, any change in a larger supercell and any hydrogen-like estimate are taken from the first calculation, so those aren't checked.", "levels_above_valence_band": {"(0/−1)": {"VASP_eV": 0.51, "dft_eV": 0.51, "difference_as_percent_of_the_gap": -0.2}, "(−1/−2)": {"VASP_eV": 1.11, "dft_eV": 1.09, "difference_as_percent_of_the_gap": -1.1}}, "formation_energy_from_the_elements_in_mid_gap": {"VASP_eV": 3.3, "dft_eV": 3.27, "difference_as_percent": -1.0}, "search_by_charge": {"0": "It found no state more than 0.05 eV lower.", "−1": "It found no state more than 0.05 eV lower.", "−2": "It found no state more than 0.05 eV lower."}}, "g0w0": {"method": "Our DFT code ran G₀W₀ from r²SCAN, without spin–orbit coupling, on the host's own cell, with a k-mesh of 4×4×3, and on the defect's closed shells, with the supercell's 48 sites and one k-point. A closed shell's quasiparticle gives the level with the atoms held, and our own code corrects that for the cell's size, taking its charge as a point. VASP's energy of the relaxation that follows is added where an electron leaves, and subtracted where one arrives. A level that takes several electrons at once is the mean of its steps. These levels weren't converged in the cell's size or checked against measurements, and a d or f level can depend strongly on the functional from which G₀W₀ starts.", "host's_gap_eV": 2.49, "levels": {"(0/−1)": {"r²SCAN's_level_as_percent_of_HSE06's_gap": 23, "G₀W₀'s_level_above_its_valence_band_eV": 0.67, "as_percent_of_its_gap": 27, "steps": [{"from_charge": 0, "to_charge": -1, "G₀W₀'s_level_with_the_atoms_held_eV": 0.85, "r²SCAN's_relaxation_energy_eV": 0.22, "change_in_a_larger_supercell_eV": 0.04}]}, "(−1/−2)": {"r²SCAN's_level_as_percent_of_HSE06's_gap": 49, "G₀W₀'s_level_above_its_valence_band_eV": 1.17, "as_percent_of_its_gap": 47, "steps": [{"from_charge": -2, "to_charge": -1, "G₀W₀'s_level_with_the_atoms_held_eV": 0.97, "r²SCAN's_relaxation_energy_eV": 0.28, "change_in_a_larger_supercell_eV": -0.09}]}}}}, "HSE06": {"method": {"name": "HSE06 supercell at one k-point, with the atoms relaxed from where r²SCAN left them after a search in PBEsol, and corrected for its size, with r²SCAN's changes of energy in a larger supercell of 96 atoms", "program": "Our DFT code, after the semilocal runs in VASP 6.6.1, with our own scripts for the search, the relaxations and the size correction", "known_error": "As it's run here, against 18 measured levels of s and p elements on a site (13 in Si or Ge), this method was 0.08 eV off on average, or 9% of the gap (36% at worst), and mostly too high, where guessing mid-gap is 32% off. That passed our mark. The tests of the method as it's run here weren't blind: the calculation, and our rules for which values count, were refined after results on those cases had been seen, though nothing was fitted to them."}, "values": {"host_band_gap_eV": 2.27, "stable_charges": [0, -1, -2], "transition_levels": [{"charges": "0/-1", "above_valence_band_eV": 0.5, "below_conduction_band_eV": 1.77}, {"charges": "-1/-2", "above_valence_band_eV": 1.01, "below_conduction_band_eV": 1.26}], "capture_of_a_carrier": {"charge_before": -1, "captures": "electron", "zero_phonon_line_eV": 1.26, "relaxation_energy_eV": 0.3, "mean_phonon_energy_meV": 37, "huang_rhys_factor": 8.1, "classical_barrier_to_nonradiative_capture_eV": 0.76, "emission_peak_if_radiative_eV": 0.96, "emission_width_at_300_K_eV": 0.32}}}, "DD-RSH-CAM": {"method": {"name": "DD-RSH-CAM supercell at one k-point, with the atoms relaxed from where r²SCAN left them after a search in PBEsol, and corrected for its size, with r²SCAN's changes of energy in a larger supercell of 96 atoms", "program": "Our DFT code, after the semilocal runs in VASP 6.6.1, with our own scripts for the search, the relaxations and the size correction", "known_error": "As it's run here, against 16 measured levels of s and p elements on a site (13 in Si or Ge), this method was 0.10 eV off on average, or 10% of the gap (42% at worst), and mostly too high, where guessing mid-gap is 31% off. That passed our mark. It gave no value for 2 more. The tests of the method as it's run here weren't blind: the calculation, and our rules for which values count, were refined after results on those cases had been seen, though nothing was fitted to them."}, "values": {"host_band_gap_eV": 2.38, "stable_charges": [0, -1, -2], "further_charges_may_be_stable": true, "transition_levels": [{"charges": "0/-1", "above_valence_band_eV": 0.62, "below_conduction_band_eV": 1.76}, {"charges": "-1/-2", "above_valence_band_eV": 1.13, "below_conduction_band_eV": 1.24}], "capture_of_a_carrier": {"charge_before": -1, "captures": "electron", "zero_phonon_line_eV": 1.24, "relaxation_energy_eV": 0.29, "mean_phonon_energy_meV": 37, "huang_rhys_factor": 7.9, "classical_barrier_to_nonradiative_capture_eV": 0.78, "emission_peak_if_radiative_eV": 0.95, "emission_width_at_300_K_eV": 0.31}}}}, "formation_energy_from_the_elements_in_mid_gap": {"about": "The guest comes from its element at 0 K, and any atom that it replaces returns to its own, so no compound limits their chemical potentials. The Fermi level is in the middle of HSE06's gap, and each method has its own lowest charge there. The elements have r²SCAN's structures and magnetic orders in each method, but for weak moments and moves worth under 0.05 eV, and any change that r²SCAN found in a larger supercell is added in each. Unless it's noted otherwise, the r²SCAN and rev-vdW-DF2 values are VASP's, shifted by our DFT code's difference from it on single points in r²SCAN. The HSE06 value comes from the same code and supercells as its levels, with no dispersion forces. The rev-vdW-DF2 value comes from single points in VASP on r²SCAN's structures and spins, at each charge within 0.5 eV of the lowest in r²SCAN. HSE06's and rev-vdW-DF2's formation energies haven't been checked against measurements.", "r²SCAN": {"program": "VASP, shifted towards our DFT code", "charge": -2, "energy_eV": 3.27}, "HSE06": {"program": "our DFT code", "charge": -2, "energy_eV": 3.35, "by_charge_with_fermi_level_at_valence_band_top_eV": {"0": 4.1, "−1": 4.6, "−2": 5.61}}, "rev-vdW-DF2": {"program": "VASP, shifted towards our DFT code", "charge": -2, "energy_eV": 2.78}, "agreement": {"on_the_sign": "they agree", "spread_eV": 0.57, "spread_as_percent_of_the_mean_size": 18}}, "explaining_quantities": {"about": "These are for the first supercell, and the charges that came out stable, except those whose energy is only an estimate. Each functional relaxes from the last one's structure, and stops once it's predicted to gain under 8 meV more (16 in r²SCAN, after its first step), so distances may be a few hundredths of an Å off its own minimum, or still the last one's. One k-point can split bonds that should be equal, by as much as 6% for a soft centre in a narrow gap, and so a splitting of that size doesn't show a real distortion. A guest's move off its site may be false too. Orbitals are Kohn–Sham ones at the supercell's one k-point, which misses the band edges, and count from that functional's own valence-band top with no correction for the cell's charge, so they aren't transition levels. The nearest atoms needn't all be bonded.", "host_band_edges_on_r²SCAN's_structure_with_the_mean_potentials_aligned": {"r²SCAN": {"valence_band_top_eV": 0.0, "conduction_band_bottom_eV": 1.92}, "HSE06": {"valence_band_top_eV": -0.27, "conduction_band_bottom_eV": 2.0}}, "host_static_permittivity_in_r²SCAN_principal_values": [10.9, 10.9, 11.0], "r²SCAN": {"moments_and_shares": "within VASP's atomic spheres", "nearest_atoms_of_the_replaced_atom_Å": {"Al": [2.39, 2.39], "In": [2.54, 2.54]}, "by_charge": {"0": {"is_settled": false, "nearest_atoms_Å": {"Al": [2.14, 2.14], "In": [2.45, 2.47]}, "guest_off_its_site_Å": 0.21, "largest_move_of_a_host_atom_Å": 0.3, "the_cell's_moment_μB": 0, "highest_filled_orbital": {"eV": -0.25, "percent_on_the_guest": 15}, "lowest_empty_orbital": {"eV": 0.27, "percent_on_the_guest": 25}}, "-1": {"no_atom_moved_in_this_functional": true, "nearest_atoms_Å": {"Al": [2.12, 2.12], "In": [2.32, 2.33]}, "guest_off_its_site_Å": 0.11, "largest_move_of_a_host_atom_Å": 0.31, "the_cell's_moment_μB": 1, "moment_on_the_guest_μB": 0.19, "highest_filled_orbital": {"eV": -0.07, "percent_on_the_guest": 21}, "lowest_empty_orbital": {"eV": 0.68, "percent_on_the_guest": 22}}, "-2": {"no_atom_moved_in_this_functional": true, "nearest_atoms_Å": {"Al": [2.09, 2.09], "In": [2.23, 2.23]}, "guest_off_its_site_Å": 0.03, "largest_move_of_a_host_atom_Å": 0.33, "the_cell's_moment_μB": 0, "highest_filled_orbital": {"eV": 0.34, "percent_on_the_guest": 22}, "lowest_empty_orbital": {"eV": 2.25, "percent_on_the_guest": 0}}}}, "HSE06": {"moments_and_shares": "Hirshfeld's and Voronoi's, in our DFT code", "nearest_atoms_of_the_replaced_atom_Å": {"Al": [2.39, 2.39], "In": [2.54, 2.54]}, "by_charge": {"0": {"nearest_atoms_Å": {"Al": [2.15, 2.15], "In": [2.48, 2.49]}, "guest_off_its_site_Å": 0.22, "largest_move_of_a_host_atom_Å": 0.3, "the_cell's_moment_μB": 0, "highest_filled_orbital": {"eV": -0.32, "percent_on_the_guest": 12}, "lowest_empty_orbital": {"eV": 0.72, "percent_on_the_guest": 32}}, "-1": {"nearest_atoms_Å": {"Al": [2.12, 2.12], "In": [2.33, 2.34]}, "guest_off_its_site_Å": 0.11, "largest_move_of_a_host_atom_Å": 0.3, "the_cell's_moment_μB": 1, "moment_on_the_guest_μB": 0.29, "highest_filled_orbital": {"eV": -0.03, "percent_on_the_guest": 25}, "lowest_empty_orbital": {"eV": 1.08, "percent_on_the_guest": 28}}, "-2": {"nearest_atoms_Å": {"Al": [2.09, 2.09], "In": [2.23, 2.23]}, "guest_off_its_site_Å": 0.03, "largest_move_of_a_host_atom_Å": 0.33, "the_cell's_moment_μB": 0, "highest_filled_orbital": {"eV": 0.32, "percent_on_the_guest": 26}, "lowest_empty_orbital": {"eV": 2.63, "percent_on_the_guest": 1}}}}, "DD-RSH-CAM": {"moments_and_shares": "Hirshfeld's and Voronoi's, in our DFT code", "nearest_atoms_of_the_replaced_atom_Å": {"Al": [2.39, 2.39], "In": [2.54, 2.54]}, "by_charge": {"+4": {"is_settled": false, "nearest_atoms_Å": {"P": [1.93, 1.97, 1.98], "Al": [2.71]}, "guest_off_its_site_Å": 2.89, "largest_move_of_a_host_atom_Å": 0.61, "the_cell's_moment_μB": 0, "highest_filled_orbital": {"eV": -0.38, "percent_on_the_guest": 0}, "lowest_empty_orbital": {"eV": 1.7, "percent_on_the_guest": 11}}, "+1": {"is_settled": false, "nearest_atoms_Å": {"Al": [2.2, 2.23], "In": [2.5, 2.56]}, "guest_off_its_site_Å": 0.21, "largest_move_of_a_host_atom_Å": 0.27, "the_cell's_moment_μB": 1, "moment_on_the_guest_μB": 0.26, "highest_filled_orbital": {"eV": -0.38, "percent_on_the_guest": 4}, "lowest_empty_orbital": {"eV": 0.34, "percent_on_the_guest": 24}}, "0": {"nearest_atoms_Å": {"Al": [2.14, 2.15], "In": [2.48, 2.5]}, "guest_off_its_site_Å": 0.23, "largest_move_of_a_host_atom_Å": 0.3, "the_cell's_moment_μB": 0, "highest_filled_orbital": {"eV": -0.32, "percent_on_the_guest": 12}, "lowest_empty_orbital": {"eV": 0.9, "percent_on_the_guest": 32}}, "-1": {"nearest_atoms_Å": {"Al": [2.12, 2.12], "In": [2.34, 2.35]}, "guest_off_its_site_Å": 0.12, "largest_move_of_a_host_atom_Å": 0.3, "the_cell's_moment_μB": 1, "moment_on_the_guest_μB": 0.3, "highest_filled_orbital": {"eV": -0.01, "percent_on_the_guest": 26}, "lowest_empty_orbital": {"eV": 1.27, "percent_on_the_guest": 29}}, "-2": {"nearest_atoms_Å": {"Al": [2.09, 2.09], "In": [2.24, 2.24]}, "guest_off_its_site_Å": 0.03, "largest_move_of_a_host_atom_Å": 0.32, "the_cell's_moment_μB": 0, "highest_filled_orbital": {"eV": 0.36, "percent_on_the_guest": 26}, "lowest_empty_orbital": {"eV": 2.75, "percent_on_the_guest": 1}}}}}, "structure": {"host": {"relaxed_in": "r²SCAN", "relaxed_by": "our DFT code", "cell": {"a": 4.016, "c": 5.694}, "sites": [["In", "1a", 0, 0, 0], ["Al", "1c", 0.5, 0.5, 0.5], ["P", "2g", 0, 0.5, 0.2724]], "starting_structure": "a calculated one, made by putting other elements into a structure from the Materials Project or the Crystallography Open Database and relaxing it with the learned potential PET-OMat"}, "defect_in_r²SCAN": {"supercell_vectors_Å": [[-4.016, -8.033, -5.694], [4.016, -8.033, 5.694], [-8.033, 4.016, 5.694]], "the_16_nearest_atoms_from_the_guest_by_charge_Å": {"0, not settled": [["Al", -1.88, 0.01, 1.03], ["Al", 1.88, 0.01, 1.02], ["In", 0.0, -1.71, -1.76], ["In", 0.01, 1.71, -1.77], ["P", -2.0, -1.99, 2.38], ["P", 2.01, -2.01, 2.38], ["P", 2.0, 2.01, 2.39], ["P", -2.01, 2.0, 2.39], ["P", 0.01, 3.87, -0.22], ["P", 0.0, -3.88, -0.22], ["P", -3.98, 0.01, -0.18], ["P", 3.99, 0.0, -0.18], ["P", 2.01, -1.98, -3.31], ["P", 2.02, 1.98, -3.32], ["P", -2.01, 1.98, -3.33], ["P", -2.02, -1.99, -3.33]], "-1": [["Al", 1.82, -0.01, 1.08], ["Al", -1.82, 0.03, 1.09], ["In", 0.02, -1.72, -1.55], ["In", -0.02, 1.73, -1.55], ["P", -2.0, -1.97, 2.47], ["P", 2.01, 1.99, 2.47], ["P", 2.01, -2.0, 2.47], ["P", -2.01, 2.0, 2.49], ["P", 0.01, 3.93, -0.11], ["P", 0.0, -3.93, -0.12], ["P", 3.97, 0.0, -0.07], ["P", -3.98, 0.01, -0.06], ["P", 1.97, 1.99, -3.19], ["P", -1.97, -2.0, -3.19], ["P", 1.98, -2.0, -3.19], ["P", -1.99, 1.99, -3.2]], "-2": [["Al", 1.77, 0.0, 1.11], ["Al", -1.77, 0.01, 1.11], ["In", 0.01, -1.76, -1.37], ["In", 0.01, 1.76, -1.36], ["P", 2.01, 1.98, 2.53], ["P", 2.01, -1.99, 2.53], ["P", -2.01, -1.98, 2.53], ["P", -2.02, 1.99, 2.53], ["P", 3.96, -0.01, 0.0], ["P", -3.97, 0.0, 0.01], ["P", 0.0, -4.0, -0.05], ["P", 0.01, 4.0, -0.04], ["P", -1.94, -2.0, -3.09], ["P", -1.94, 2.01, -3.1], ["P", 1.94, -2.01, -3.1], ["P", 1.95, 2.01, -3.1]]}}}, "notes": {"on all the methods": ["Charges from +4 to −2 were calculated, in a supercell of 48 atoms whose images lie 10.6 Å apart. There, at one mean-value k-point, away from Γ, VASP relaxed 109 defect structures with PBEsol, and then, with r²SCAN, the best at each charge that the defect held. A relaxation stops, often at its first step in the second functional, once it is predicted to gain under 4 meV more in the first or 8 meV in the second (16 after its first step), and that gain is counted. One that runs out of steps may have up to 50 meV left. The size correction (after Kumagai and Oba) uses a static permittivity of 10.9 to 11.0 by axis. Of the structures in PBEsol, 60 began from random distortions, at charges of +4, +3, +2, +1, 0, −1 and −2, and 22 of these came to no usable end. Where PBEsol left other forms near the best there, the lowest few were relaxed in r²SCAN too. Last, five in PBEsol began from the best structure of a nearby charge. That stage, with its finds carried to nearby charges, lowered the first supercell's own state by 0.12 eV at +2.", "Only the nearest neighbours are listed, so longer bonds may be left out.", "Every value leaves out spin–orbit coupling, which in r²SCAN narrows the host's gap by 0.05 eV (3%).", "The host was relaxed with its symmetry kept. On a coarser k-mesh that both codes took, VASP's gap with the supercell's PAW files differs from our DFT code's in HSE06 by +0.003 eV (+0.1%), and in DD-RSH-CAM by +0.011 eV (+0.5%).", "DD-RSH-CAM's share of exact exchange comes from the electronic permittivity in r²SCAN, and wasn't made self-consistent. Fitted to the screening in the random-phase approximation on r²SCAN's bands, its inverse range is 1.22 Å⁻¹.", "The search can still miss a lower structure. In 91 settled defects of a random sample, twelve further random starting structures at each charge that they held lowered the least energy at some Fermi level by over 0.1 eV in 11, in r²SCAN's first supercell. The median of those falls was 0.4 eV (17% of the gap), and the largest 1.9 eV. Counting unstable charges too, 27 of 424 states fell by over 0.1 eV. This record's values include no such further random structures.", "At a charge of +2, the stage with random starts replaced the search's earlier state, for a gain of under 0.5 eV. That earlier state didn't go on to any larger supercell or hybrid, where it could be the lower. ", "To scale any error here, 0.1 eV is 4.4% of this crystal's gap in HSE06. The tests and other runs of ours that the methods' notes cite mostly used earlier builds of the programs."], "on r²SCAN": ["Aligned by the mean electrostatic potential, HSE06's valence-band top lies 0.27 eV below r²SCAN's, and its conduction-band bottom 0.08 eV above r²SCAN's, whose gap is 1.92 eV with the supercell's settings. Unless it is said below, a deep level stays put while those edges move, so its depth changes by that edge's shift.", "With r²SCAN, VASP also relaxed the states that are stable or nearly so in a larger supercell, of 96 atoms whose images lie 13.9 Å apart, and corrected them likewise. That changed their energies by +0.33 eV at +4, +0.32 eV at +3, +0.37 eV at +2, −0.21 eV at +1, −0.02 eV at 0, +0.02 eV at −1 and −0.07 eV at −2. The results include those changes, while the structures and the relaxation that follows a capture are the first cell's. Any other charge takes the change of the nearest one that was repeated. Counting from the valence-band top, the first cell alone gave (+4/0) at 0.02 eV; (0/−1) at 0.48 eV; (−1/−2) at 1.20 eV.", "No positive state was found to be stable in the gap (though the crossing (+1/0) lies only 0.12 eV inside the valence band).", "At a charge of −2, it has 2 Al at 2.09 Å and 2 In at 2.23 Å, where P had 2 Al at 2.39 Å and 2 In at 2.54 Å. At a charge of −1, with one unpaired electron and 45% of the atoms' spin on one B and one In, it has 2 Al at 2.12 Å and 2 In at 2.32 Å, where P had 2 Al at 2.39 Å and 2 In at 2.54 Å. At a charge of 0, it has 2 Al at 2.14 Å and 2 In at 2.46 Å, where P had 2 Al at 2.39 Å and 2 In at 2.54 Å.", "At a charge of +4 it or the atoms near it can rearrange, but the best such structure that was found misses being stable by 0.27 eV where it comes nearest: it has 3 P at 1.93 to 1.99 Å, where P had 2 Al at 2.39 Å and 2 In at 2.54 Å (of which 2 In are now 3.19 to 5.13 Å away and 2 Al are now 3.46 Å away), and lies 2.9 Å off the site.", "These energies put the crystal 14 meV per atom above its competing phases of other formulas, which is within the functional's error, so it is taken as level with them, which narrows the chemical potentials' range or fixes them.", "The atoms then move, by 2.2 amu^½ Å in mass-weighted distance, and give 0.25 eV to phonons, so the emission peaks at 0.91 eV. Of that relaxation, 0.06 eV is the correction for the cell's size, mostly for the ions' polarisation beyond it. The motion and its forces are only those within the cell. By the forces that set off that motion, the phonons' mean energy is 37 meV, and so the Huang–Rhys factor is 6.6. That makes the band 0.22 eV wide at half its height in the cold, and 0.29 eV at 300 K. The two states' parabolas cross 0.84 eV up, which is the classical barrier to capture without light. Any error in HSE06's gap passes into these energies. Stiff modes rule the phonons' mean energy, so the Huang–Rhys factor is a lower bound. In our tests of an earlier version of this method in GaN, emission peaks were 0.15 to 0.9 eV too low, or 4 to 26% of its gap.", "The spin isn't settled, since in the first supercell, with two unpaired electrons the charge of 0 lies only about 0.10 eV higher than with none.", "These further numbers aren't settled. At a charge of −1 the search for a trapped hole found one that is bound by 1.14 eV, but only 24% of it lies on its leading atom. The distortion that traps the hole costs 0.27 eV, so that its light would peak at 0.85 eV.", "At a charge of +1, where it isn't stable, the last carriers may be the band's own, which only so small a cell holds near the defect.", "The chemical potentials rest on energies at 0 K in r²SCAN, by our DFT code, of the elements, the host and any competing phases, each relaxed within its symmetry and searched for lower magnetic states in small cells. Those phases were picked from lists of known and predicted crystals by earlier calculations and learned potentials' estimates, so one may have been missed. Unmeasured cells that seem to be only the host with a little of the guest weren't counted."], "on HSE06": ["Our DFT code then relaxed the perfect cell and eight of the defect's structures in HSE06, on the same lattice. The perfect cell's atoms hardly moved. The valence-band top and the gap of 2.27 eV are HSE06's by our DFT code for the crystal's own cell, whose atoms were relaxed likewise, but on a k-mesh and with its symmetry kept. That hardly changed the gap.", "At each structure's end our DFT code searched for a lower electronic state, with the net spin free. The atoms were held in that search, so it can miss a state that is lower only once they have moved. For the states that count it found none more than 0.03 eV lower.", "With r²SCAN, VASP also relaxed the states that are stable or nearly so in a larger supercell, of 96 atoms whose images lie 13.9 Å apart, and corrected them likewise. That changed their energies by +0.33 eV at +4, +0.32 eV at +3, +0.37 eV at +2, −0.21 eV at +1, −0.02 eV at 0, +0.02 eV at −1 and −0.07 eV at −2. HSE06 wasn't run in that cell, and its energies at those charges are given the same changes. Any other charge takes the change of the nearest one that was repeated.", "As the Fermi level rises through the gap, the defect's charge goes from 0 to −1, then −2. (0/−1) lies 0.50 eV above the valence-band top and 1.77 eV below the conduction-band bottom. (−1/−2) lies 1.01 eV above the valence-band top and 1.26 eV below the conduction-band bottom. No positive state was found to be stable in the gap (though the crossing (+1/0) lies only 0.05 eV inside the valence band).", "Counting from the valence-band top, the study from r²SCAN's energies, in the same gap, has (0/−1) at 0.51 eV; (−1/−2) at 1.11 eV.", "At a charge of −2, it has 2 Al at 2.09 Å and 2 In at 2.23 Å, where P had 2 Al at 2.39 Å and 2 In at 2.54 Å. At a charge of −1, with one unpaired electron and 42% of the atoms' spin on one B and one In, it has 2 Al at 2.12 Å and 2 In at 2.34 Å, where P had 2 Al at 2.39 Å and 2 In at 2.54 Å. At a charge of 0, it has 2 Al at 2.15 Å and 2 In at 2.48 Å, where P had 2 Al at 2.39 Å and 2 In at 2.54 Å.", "At a charge of +4 it can rearrange, but the best such structure that was found misses being stable by 0.14 eV where it comes nearest: it has 3 P at 1.92 to 1.98 Å, where P had 2 Al at 2.39 Å and 2 In at 2.54 Å (of which 2 In are now 3.17 to 5.11 Å away and 2 Al are now 3.44 Å away), and lies 2.9 Å off the site.", "The defect's own relaxation in HSE06 gained 0.03 eV at +4, 0.01 eV at +3, 0.08 eV at +2, 0.04 eV at +1, 0.02 eV at 0, 0.01 eV at −1 and 0.01 eV at −2.", "At a charge of −1 the defect can capture an electron from the conduction-band bottom, which frees 1.26 eV. The atoms then move, by 2.3 amu^½ Å in mass-weighted distance, and give 0.30 eV to phonons, so the emission peaks at 0.96 eV. Of that relaxation, 0.06 eV is the correction for the cell's size, mostly for the ions' polarisation beyond it. The motion and its forces are only those within the cell. By the forces that set off that motion, the phonons' mean energy is 37 meV, and so the Huang–Rhys factor is 8.1. That makes the band 0.25 eV wide at half its height in the cold, and 0.32 eV at 300 K. The two states' parabolas cross 0.76 eV up, which is the classical barrier to capture without light. Any error in HSE06's gap passes into these energies. Stiff modes rule the phonons' mean energy, so the Huang–Rhys factor is a lower bound. This hybrid's light, as it's calculated here, wasn't checked against measurement."], "on DD-RSH-CAM": ["Our DFT code then relaxed the perfect cell and eight of the defect's structures in DD-RSH-CAM, on the same lattice. The perfect cell's atoms moved by up to 0.01 Å, which gained 0.00 eV, and the defect's structures were given the same moves beforehand. The valence-band top and the gap of 2.38 eV are DD-RSH-CAM's by our DFT code for the crystal's own cell, whose atoms were relaxed likewise, but on a k-mesh and with its symmetry kept. That hardly changed the gap. DD-RSH-CAM's share of exact exchange falls from 100% at short range to 12% at long range, which is the inverse of the crystal's electronic permittivity, and is half way between at 0.4 Å.", "A charge of +1 or +4 isn't counted, since its last carriers may belong to the host, and stay near the defect only in so small a cell. But it may be a real state of the defect.", "At each structure's end our DFT code searched for a lower electronic state, with the net spin free. The atoms were held in that search, so it can miss a state that is lower only once they have moved. For the states that count it found none more than 0.03 eV lower.", "With r²SCAN, VASP also relaxed the states that are stable or nearly so in a larger supercell, of 96 atoms whose images lie 13.9 Å apart, and corrected them likewise. That changed their energies by +0.33 eV at +4, +0.32 eV at +3, +0.37 eV at +2, −0.21 eV at +1, −0.02 eV at 0, +0.02 eV at −1 and −0.07 eV at −2. DD-RSH-CAM wasn't run in that cell, and its energies at those charges are given the same changes. Any other charge takes the change of the nearest one that was repeated.", "As the Fermi level rises through the gap, the defect's charge seems to go from +4 to +1, then 0, then −1, then −2. (+4/+1) isn't settled, and came out 0.04 eV above the valence-band top and 2.34 eV below the conduction-band bottom. It takes more than one electron at once (negative U), and there the charge +3 lies 0.54 eV higher and +2 lies 0.52 eV higher. (+1/0) isn't settled, and came out 0.05 eV above the valence-band top and 2.32 eV below the conduction-band bottom. (0/−1) lies 0.62 eV above the valence-band top and 1.76 eV below the conduction-band bottom. (−1/−2) lies 1.13 eV above the valence-band top and 1.24 eV below the conduction-band bottom.", "Counting from the valence-band top, the study from r²SCAN's energies, in HSE06's gap of 2.3 eV, has (0/−1) at 0.51 eV; (−1/−2) at 1.11 eV.", "At a charge of −2, it has 2 Al at 2.09 Å and 2 In at 2.24 Å, where P had 2 Al at 2.39 Å and 2 In at 2.54 Å. At a charge of −1, with one unpaired electron and 42% of the atoms' spin on one B and one In, it has 2 Al at 2.12 Å and 2 In at 2.34 Å, where P had 2 Al at 2.39 Å and 2 In at 2.54 Å. At a charge of 0, it has 2 Al at 2.15 Å and 2 In at 2.49 Å, where P had 2 Al at 2.39 Å and 2 In at 2.54 Å. At a charge of +1, with one unpaired electron, it has 2 Al at 2.20 to 2.23 Å and 2 In at 2.50 to 2.56 Å, where P had 2 Al at 2.39 Å and 2 In at 2.54 Å. At a charge of +4, it has 3 P at 1.93 to 1.98 Å, where P had 2 Al at 2.39 Å and 2 In at 2.54 Å (of which 2 In are now 3.17 to 5.10 Å away and 2 Al are now 3.44 Å away), and lies 2.9 Å off the site.", "At a charge of +2 it can rearrange, but the best such structure that was found misses being stable by 0.52 eV where it comes nearest: it has 1 P at 1.96 Å, 1 Al at 2.17 Å and 1 In at 2.30 Å, where P had 2 Al at 2.39 Å and 2 In at 2.54 Å (of which 1 In is now 4.00 Å away and 1 Al is now 2.87 Å away), and lies 1.2 Å off the site, and one P atom has moved 1.0 Å towards the defect's site.", "The defect's own relaxation in DD-RSH-CAM gained 0.02 eV at +4, 0.01 eV at +3, 0.07 eV at +2, 0.04 eV at +1, 0.02 eV at 0, 0.01 eV at −1 and 0.01 eV at −2.", "At a charge of −1 the defect can capture an electron from the conduction-band bottom, which frees 1.24 eV. The atoms then move, by 2.3 amu^½ Å in mass-weighted distance, and give 0.29 eV to phonons, so the emission peaks at 0.95 eV. Of that relaxation, 0.06 eV is the correction for the cell's size, mostly for the ions' polarisation beyond it. The motion and its forces are only those within the cell. By the forces that set off that motion, the phonons' mean energy is 37 meV, and so the Huang–Rhys factor is 7.9. That makes the band 0.24 eV wide at half its height in the cold, and 0.31 eV at 300 K. The two states' parabolas cross 0.78 eV up, which is the classical barrier to capture without light. Any error in DD-RSH-CAM's gap passes into these energies. Stiff modes rule the phonons' mean energy, so the Huang–Rhys factor is a lower bound. This hybrid's light, as it's calculated here, wasn't checked against measurement.", "That near the valence-band top, and at so high a charge, (+4/+1) may not lie in the gap at all, given the error of the correction for the cell's size.", "No charge more positive than +4 was calculated, though it may reach one, so a level may be missing, and the formation energy too high.", "At a charge of +4 it has moved so far that it is really an interstitial beside a vacancy."]}, "run_times": ["HSE06 single point, with a search for lower states, in our DFT code, 2 runs (48 atoms): 29 to 66 s each on 8 vCPUs (AMD EPYC).", "HSE06 relaxation, with a search for lower states, in our DFT code, 9 runs (48 atoms): 31 to 589 s each on 8 vCPUs (AMD EPYC, Intel Xeon).", "HSE06 band edges of the host in our DFT code (4 atoms): 3 s on 16 vCPUs (AMD EPYC).", "HSE06 relaxation of the host's own cell in our DFT code (4 atoms): 10 s on 8 vCPUs (Intel Xeon).", "HSE06 band edges of the host in our DFT code (4 atoms): 5 s on 8 vCPUs (AMD EPYC).", "DD-RSH-CAM single point, with a search for lower states, in our DFT code, 2 runs (48 atoms): 59 to 85 s each on 8 vCPUs (AMD EPYC, Intel Xeon).", "DD-RSH-CAM relaxation, with a search for lower states, in our DFT code, 9 runs (48 atoms): 56 to 805 s each on 8 vCPUs (AMD EPYC, Intel Xeon).", "DD-RSH-CAM band edges of the host in our DFT code (4 atoms): 5 s on 16 vCPUs (AMD EPYC).", "DD-RSH-CAM relaxation of the host's own cell in our DFT code (4 atoms): 28 s on 8 vCPUs (Intel Xeon).", "DD-RSH-CAM band edges of the host in our DFT code (4 atoms): 12 s on 8 vCPUs (Intel Xeon).", "HSE06 single point of a reference in our DFT code, 2 runs (4 to 12 atoms): 9 to 18 s each on 8 vCPUs (AMD EPYC).", "r²SCAN single point, with a search for lower states, in our DFT code, 4 runs (48 atoms): 28 to 142 s each on 8 vCPUs (AMD EPYC, Intel Xeon).", "r²SCAN single point of a reference in our DFT code, 2 runs (4 to 12 atoms): 3 to 5 s each on 8 vCPUs (AMD EPYC).", "G₀W₀ of the host in our DFT code (4 atoms): 7 s on 16 vCPUs (AMD EPYC).", "G₀W₀ of a doped supercell in our DFT code, 2 runs (48 atoms): 41 to 47 s each on 16 vCPUs (AMD EPYC)."]}